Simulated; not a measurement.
{"formula": "HgSn2Br6", "space_group": "C2/m", "property": "effective masses", "method": {"name": "r²SCAN+rVV10 without spin–orbit coupling or phonons, as the bare bands' conductivity masses, averaged over each edge's carriers at 300 K", "program": "The DFT code and BoltzTraP2 26.3.1", "known_error": "In our tests against HSE06 with spin–orbit coupling, r²SCAN's mean masses were 8% off for the electrons of 12 semiconductors and 13% off for the holes of nine, which were mostly too light."}, "notes": ["A carrier's mass is the harmonic mean over directions.", "The distance to the next band is the least at one k-point, among the states within 0.1 eV of the edge.", "Spin–orbit coupling on its heavy atoms can change the masses markedly.", "Coordinates of k are in the reciprocal axes of the conventional cell.", "The remaining notes are on the crystal's structure and ground state.", "The gap of a halide in r²SCAN+rVV10 is typically 25 to 35% too narrow, by our tests."], "caution": "The crystal's structure or ground state is in some doubt; see the notes after the results.", "structure": {"cell": {"a": 14.71, "b": 4.245, "c": 8.816, "beta": 87.23}, "sites": [["Hg", "2a", 0, 0, 0], ["Sn", "4i", 0.3794, 0, 0.6316], ["Br", "4i", -0.0352, 0, 0.3009], ["Br", "4i", 0.2471, 0, 0.324], ["Br", "4i", 0.369, 0, 0.9476]], "relaxed_in": "r²SCAN+rVV10", "starting_structure": "a calculated one from the Alexandria database"}, "values": {"electron_mass_mₑ": 1.2, "electron_masses_by_direction_mₑ": {"along b": 0.96, "at 26° from [101]": 1.0, "at 2° from [10−1]": 2.2}, "electron_density_of_states_mass_mₑ": 1.3, "effective_density_of_conduction_states_at_300_K_per_cm3": 3.8e+19, "conduction_bottom_at": "Γ", "distance_to_the_next_conduction_band_eV": 1.02, "hole_mass_mₑ": 1.1, "hole_masses_by_direction_mₑ": {"at 18° from the normal to the bc plane": 0.76, "along b": 0.92, "at 18° from c": 2.7}, "hole_density_of_states_mass_mₑ": 1.1, "effective_density_of_valence_states_at_300_K_per_cm3": 2.9e+19, "valence_top_at": "zone-boundary point k = (1, 0, 0.5)", "distance_to_the_next_valence_band_eV": 0.06}, "ground_state": {"method": "r²SCAN+rVV10", "program": "dft", "energy_above_hull_meV_per_atom": 15, "magnetic_order": "none"}, "notes_on_the_results": {"notes": ["The remaining notes are on the crystal's structure and ground state.", "The crystal's relaxation moved far from the starting structure."]}, "run_times": {"this_property": ["r²SCAN+rVV10 single point with band energies, 5 runs (9 atoms, 40 k-points): from 8 s (bands at 58 k-points) to 15 s (bands at 320 k-points) on 16 vCPUs (Intel Xeon), summing to 58 s.", "BoltzTraP2, band interpolation and Boltzmann transport (9 atoms, 3 bands, 565 irreducible k-points): 3 s on 4 vCPUs (AMD EPYC).", "Together these used 16 vCPU-minutes."]}}